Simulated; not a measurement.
{"formula": "MnGa4", "space_group": "Im-3m", "property": "relaxed structure and ground state", "method": {"name": "B3LYP", "program": "dft", "in_general": "The crystal is relaxed with density functional theory in a plane-wave PAW code, using B3LYP, a hybrid functional that was fitted to molecules, with a fifth of exact exchange, with spin. DFT starts from a learned potential's guess (PET-MAD or PET-OMat) where that lies near the starting structure, and from the starting structure too where the guess goes far. A few collinear magnetic orders are tried wherever a moment survives, and the relaxation keeps the starting symmetry unless such an order lowers it. All this is at 0 K, for perfectly ordered crystals, without zero-point energy, spin–orbit coupling, a Hubbard U or long-range dispersion forces. Here r²SCAN relaxes each crystal first and searches its magnetic orders. B3LYP then relaxes it again on a coarser k-mesh, and its energy is corrected to the usual mesh by the change that r²SCAN shows between the two. In HSE06, where we tested it, that leaves an error of about 2 meV per atom in an insulator, and up to 20 in a metal. Where both functionals give a crystal no moments and a gap of over 0.15 eV, and r²SCAN shows that the coarser mesh displaces its structure, that is corrected in the same way.", "caveats": ["In a magnetic alloy or element, B3LYP has several states of the d orbitals, and one of lower symmetry may lie below this one. In our tests in HSE06 one did in four of eight such metals, by 0.04 to 0.21 eV per atom. Opposed spins can themselves lower the symmetry and reach such a state, so the difference between the two orders may be off by as much."]}, "notes": ["In a magnetic alloy or element, B3LYP has several states of the d orbitals, and one of lower symmetry may lie below this one. In our tests in HSE06 one did in four of eight such metals, by 0.04 to 0.21 eV per atom. Opposed spins can themselves lower the symmetry and reach such a state, so the difference between the two orders may be off by as much.", "B3LYP began from r²SCAN's result, and ran on a coarser k-mesh. Its energy is corrected to the usual mesh by the change that r²SCAN shows between the two, which in a metal leaves it uncertain by 5 to 20 meV per atom."], "structure": {"cell": {"a": 5.716}, "sites": [["Mn", "2a", 0, 0, 0], ["Ga", "8c", 0.25, 0.25, 0.25]], "relaxed_in": "B3LYP", "starting_structure": "a calculated one from the Materials Project", "before_relaxation": {"space_group": "Im-3m", "cell": {"a": 5.544}, "sites": [["Mn", "2a", 0, 0, 0], ["Ga", "8c", 0.25, 0.25, 0.25]]}}, "values": {"volume_Å3_per_atom": 18.68, "density_g_per_cm3": 5.94, "formation_energy_eV_per_atom": -0.046, "band_gap_eV": 0.0, "magnetic_order": "ferrimagnetic", "net_spin_moment_μB_per_formula_unit": 0.08, "largest_atomic_spin_moment_μB": 2.65}, "notes_on_the_results": {"notes": ["Relaxed MnGa₄: space group Im-3m, 5 atoms in the primitive cell, 18.68 Å³ per atom, 5.94 g/cm³", "Neighbours: Mn has 8 Ga at 2.48 Å [cube]. Ga has 2 Mn at 2.48 Å (180° apart) and 6 Ga at 2.86 Å.", "Formation energy: −0.046 eV per atom, from antiferromagnetic δ-Mn (space group Im-3m, not its usual form) and α-Ga (space group Cmce).", "Magnetism: ferrimagnetic, with a net moment of 0.08 μB per formula unit (μ₀M = 0.010 T). Spins are opposed in all of the Mn–Mn pairs at 4.95 Å and in none at 5.72 Å. The moments within atomic spheres, whose radii are about 0.4 of each atom's shortest bond and so grow with it, are Mn ±2.65 μB. r²SCAN searched the magnetic orders from eight collinear starts, and its best with opposed spins was then relaxed in B3LYP, as were parallel spins. In B3LYP it lies 326 meV per Mn below them, give or take 100 on these k-meshes. In r²SCAN itself, the best order with opposed spins lies 148 meV per Mn below parallel spins.", "r²SCAN had relaxed the crystal to 17.27 Å³ per atom.", "Band gap (B3LYP): none, so it is a metal."]}, "run_times": {"this_calculation": ["r²SCAN single point, 18 runs: from 4 s (5 atoms, 8×8×8 k-mesh, light settings) to 21 s (10 atoms, 256 k-points, spin-polarised, light settings) on 4 vCPUs, summing to 3.2 min.", "r²SCAN relaxation, 2 runs (5 atoms, 8×8×8 k-mesh, spin-polarised, 4 steps): 10 to 11 s each on 4 vCPUs (AMD EPYC).", "r²SCAN relaxation, 2 runs (10 atoms, spin-polarised): 8 s (256 k-points, 5 steps) and 13 s (240 k-points, 6 steps) on 16 vCPUs (AMD EPYC).", "B3LYP single point, 6 runs (spin-polarised): from 58 s (5 atoms, 6×6×6 k-mesh) to 4.1 min (10 atoms, 108 k-points) on 16 vCPUs, summing to 13 min.", "B3LYP relaxation, 2 runs (spin-polarised, 5 steps): 3.9 min (5 atoms, 6×6×6 k-mesh) and 8.1 min (10 atoms, 108 k-points) on 16 vCPUs.", "Together these used 7.0 vCPU-hours."]}}